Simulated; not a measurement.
{"formula": "C11H10Cl2CuIN2S2", "space_group": "P-1", "property": "surface energy and band edges", "of": {"face": "(1 0 0)", "termination": "H (out of CH), with S (out of CS) at 0.51 Å, C (out of CH) at 1.07 Å, H (out of CH) at 1.43 Å, H at 1.53 Å, C at 1.61 Å, S at 1.71 Å, C (out of CS) at 1.92 Å, C at 2.15 Å, C (out of CH) at 2.44 Å and H at 2.59 Å beneath it as cut"}, "method": {"name": "r²SCAN+rVV10 on a slab, with HSE06 for the band edges that are marked so", "program": "dft", "known_error": "In our tests on ten faces, ionisation energies were on average 0.4 eV off in HSE06 and 0.8 in r²SCAN, and up to 1.1 and 1.7 too low (MgO), and seven faces' affinities 0.3 and 0.4 eV off on average, and up to 0.9 and 1.2; the surface energy is untested."}, "notes": ["Layers, chains or molecules can stay where the learned potential left them, with forces under the limit, so the outer atoms' moves are unsure.", "The cut isn't flat, but goes round some atoms.", "The cut breaks no bond between nearest neighbours.", "The slab is bare and stoichiometric. A learned potential (PET-OMat) chose its cut and starting positions, from which r²SCAN+rVV10 relaxed it, with its middle held. A reconstruction may have been missed.", "The values leave out spin–orbit coupling.", "The remaining notes are on the crystal's structure and ground state.", "r²SCAN binds monovalent Cu in halides too weakly against divalent Cu and the metal, by 0.3 to 0.5 eV for each Cu atom in our tests against measurement. So it makes the real CuCl, CuBr and CuI unstable, and halides with less Cu too stable.", "r²SCAN+rVV10 puts Cu's and Ag's filled d levels too high, so such a compound's gap is typically 0.6 to 1.1 eV too narrow, and can close."], "caution": "The crystal's structure or ground state is in some doubt; see the notes after the results.", "structure": {"cell": {"a": 8.244, "b": 10.109, "c": 10.441, "alpha": 112.62, "beta": 99.93, "gamma": 89.93}, "sites": [["N", "2i", 0.1934, 0.2211, 0.4446], ["N", "2i", 0.2495, 0.1976, 0.7404], ["H", "2i", 0.0419, 0.9686, 0.8096], ["H", "2i", 0.0539, 0.2823, 0.8367], ["H", "2i", 0.0705, 0.3953, 0.5522], ["H", "2i", 0.1423, 0.8089, 0.7236], ["H", "2i", 0.2033, 0.5656, 0.475], ["H", "2i", 0.2242, 0.4072, 0.075], ["H", "2i", 0.331, 0.0627, 0.3316], ["H", "2i", 0.3488, 0.7564, 0.1067], ["H", "2i", 0.4747, 0.2163, 0.2447], ["H", "2i", 0.4623, 0.126, 0.6642], ["Cu", "2i", 0.1101, 0.1064, 0.5448], ["C", "2i", 0.1202, 0.8868, 0.8238], ["C", "2i", 0.1598, 0.3599, 0.4827], ["C", "2i", 0.1869, 0.2761, 0.8543], ["C", "2i", 0.2336, 0.4543, 0.4399], ["C", "2i", 0.2822, 0.3453, 0.9871], ["C", "2i", 0.3056, 0.1749, 0.3609], ["C", "2i", 0.3498, 0.4044, 0.3524], ["C", "2i", 0.386, 0.2614, 0.3125], ["C", "2i", 0.4139, 0.1889, 0.758], ["C", "2i", 0.4521, 0.3345, 0.0048], ["C", "2i", 0.4805, 0.745, 0.1134], ["S", "2i", 0.4112, 0.5848, 0.8312], ["S", "2i", 0.4403, 0.5308, 0.3016], ["I", "2i", 0.1986, 0.8442, 0.4374], ["Cl", "2i", 0.0189, 0.7961, 0.9073], ["Cl", "2i", 0.3124, 0.9722, 0.9286]], "relaxed_in": "r²SCAN+rVV10", "starting_structure": "a measured one from the Crystallography Open Database", "slab": {"atoms": 174, "thickness_A": 24.3, "surface_cell": {"a": 10.44, "b": 10.11, "gamma": 67.4}}}, "values": {"surface_energy_J_per_m2": 0.13, "ionisation_energy_eV": 3.92, "electron_affinity_eV": 2.24, "ionisation_energy_hse06_eV": 4.73, "electron_affinity_hse06_eV": 1.87, "gap_at_face_eV": 1.67, "tensile_surface_stress_averaged_over_directions_N_per_m": 0.1, "outer_atoms_move_out_from_slab_middle_A": {"H": 0.0}}, "ground_state": {"method": "r²SCAN+rVV10", "program": "dft", "energy_above_hull_meV_per_atom": 289, "magnetic_order": "none"}, "notes_on_the_results": {"notes": ["Another cut of this face gives 0.18 J/m².", "The remaining notes are on the crystal's structure and ground state.", "The crystal's relaxation moved far from the starting structure.", "Its volume ends 6% smaller than in the measured structure from which it began. The calculation leaves out thermal and zero-point expansion."]}, "run_times": {"this_property": ["The learned potential PET-OMat, first guess at the structure, which DFT may not use (58 atoms): 30 s on 4 vCPUs (AMD EPYC).", "The learned potential PET-OMat, screening and relaxations of candidate slabs, 4 runs: from 6.5 min (at most 128 atoms, 1 face) to 14 min (at most 128 atoms, 11 faces) on 16 vCPUs, summing to 43 min.", "r²SCAN+rVV10 relaxation in a fixed cell, 10 runs (4 k-points, cell with vacuum): from 65 s (116 atoms, 10 steps) to 4.2 min (174 atoms, 16 steps) on 16 vCPUs (AMD EPYC), summing to 22 min.", "r²SCAN+rVV10 single point, 18 runs: from 13 s (58 atoms, 12 k-points) to 49 s (174 atoms, 6 k-points, cell with vacuum) on 16 vCPUs (AMD EPYC), summing to 9.4 min.", "r²SCAN+rVV10 single point with band energies, 7 runs: from 12 s (58 atoms, 12 k-points, bands at 1 k-point) to 2.2 min (174 atoms, 6 k-points, bands at 17 k-points, cell with vacuum) on 16 vCPUs (AMD EPYC), summing to 10 min.", "HSE06 single point with band energies (58 atoms, 12 k-points, bands at 4 k-points): 38 s on 32 vCPUs (AMD EPYC).", "HSE06 single point, 5 runs (116 atoms, cell with vacuum): from 90 s (2 k-points) to 3.0 min (4 k-points) on 16 vCPUs (AMD EPYC), summing to 11 min.", "Together these used 26 vCPU-hours.", "These runs were for 5 cuts of its faces together."]}}